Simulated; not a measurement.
{"series": "H₂ molecules in amorphous Ga–Zn oxide (Ga:Zn = 5:1)", "what_changes": "the site", "about": "These values are gathered from the members' own records, and the series may have further members that aren't given here. A pair of members is compared in the methods that have both. The methods disagree on it if two put it in opposite orders, each by more than any stated margin, and it's otherwise too close to tell if one is within that margin. Signs are counted likewise. A percentage is null where the mean size is within the margin. Agreement between methods doesn't show that they're right.", "quantities": [{"quantity": "the formation energy at charge 0, where H₂ stays whole, in eV", "methods_and_checks": ["Plane-wave PAW DFT, in periodic amorphous cells of about 72 metal atoms that a learned potential quenched and r²SCAN relaxed. r²SCAN found the structures, and the hybrids are single points there. DD-PBE0 has 1/ε∞ of exact exchange, and HISS is a double range-separated hybrid. \"HSE06, relaxed\" is no single point, but has each structure converged again in HSE06. At each charge DFT relaxed starting structures about the site, and for a full shell that stayed there a learned potential proposed more. The lowest form at the site was taken, which needn't be the lowest in the cell. Where hops were searched, it then settled, step by step, into any lower minimum that it reaches with its electrons kept, either over less than 0.2 eV or, if that minimum is no hop away, by a way no higher than its lowest hop. Values are for the settled form unless they say otherwise. Only intact H₂ was searched, and a split pair may lie lower. Its turning is treated as a harmonic vibration, which is crude in a wide void. A formation energy has the Fermi level at the conduction edge, counts O from ½O₂ and H from ½H₂ at rest, and has Kumagai and Oba's correction for a charge's images. A level (q/q′) is the Fermi level at which those charges tie. Levels are counted from the same method's conduction edge in the perfect cell, with its atoms at rest, so a negative one is in the gap and a positive one in the band. A site that has no such form, as one that traps nothing, has no value. From each method's conduction edge, 29 levels lay on average 0.57 eV higher in r²SCAN than in the RPA with G₀W₀'s edge, and 0.40 higher in HSE06 (19 and 14% of G₀W₀'s gap). DD-PBE0's and HISS's differed from the RPA's by 2 and 5% of it (root mean squares), though their gaps are 17% wider. In a larger sample r²SCAN's offset from the RPA was about 60% greater in Ga₂O₃ than in In-rich films, and HSE06's 35% (from seven and eight levels), so both probably understate a fall in levels with Ga. Shallow forms may ionise in a larger cell, and are commonest in films with little Ga. We found no measured energy of H₂ in such a film, so that is unchecked. In crystalline ZnO, r²SCAN's harmonic H–H stretch was 1.4% under the one that measured lines imply."], "members": [{"member": "cell 1, site 98", "r²SCAN": 0.13, "HSE06": 0.24, "DD-PBE0": 0.22, "HISS": 0.19, "HSE06, relaxed": 0.24}, {"member": "cell 3, site 112", "r²SCAN": 0.07, "HSE06": 0.18, "DD-PBE0": 0.16, "HISS": 0.15, "HSE06, relaxed": 0.18}, {"member": "cell 4, site 173", "r²SCAN": 0.09, "HSE06": 0.18, "DD-PBE0": 0.15, "HISS": 0.16, "HSE06, relaxed": 0.18}, {"member": "cell 5, site 137", "r²SCAN": 0.17, "HSE06": 0.28, "DD-PBE0": 0.26, "HISS": 0.2, "HSE06, relaxed": 0.29}, {"member": "cell 6, site 99", "r²SCAN": 0.46, "HSE06": 0.55, "DD-PBE0": 0.51, "HISS": 0.43, "HSE06, relaxed": 0.55}, {"member": "cell 7, site 150", "r²SCAN": 0.23, "HSE06": 0.36, "DD-PBE0": 0.34, "HISS": 0.33, "HSE06, relaxed": 0.35}, {"member": "cell 8, site 109", "r²SCAN": 0.16, "HSE06": 0.28, "DD-PBE0": 0.25, "HISS": 0.21, "HSE06, relaxed": 0.28}], "agreement": {"margin": 0.05, "all methods": {"on_each_member's_sign": {"agree": 7, "disagree": 0}, "on_each_pair's_order": {"agree": 12, "disagree": 0, "too_close_to_tell": 9}}, "HSE06 against r²SCAN": {"on_each_member's_sign": {"agree": 7, "disagree": 0}, "on_each_pair's_order": {"agree": 16, "disagree": 0, "too_close_to_tell": 5}, "mean_difference": 0.109, "mean_absolute_difference_as_percent_of_the_mean_size": 58.0, "mean_absolute_difference_in_changes_between_members_as_percent_of_their_mean_size": 12.1}, "DD-PBE0 against r²SCAN": {"on_each_member's_sign": {"agree": 7, "disagree": 0}, "on_each_pair's_order": {"agree": 16, "disagree": 0, "too_close_to_tell": 5}, "mean_difference": 0.0829, "mean_absolute_difference_as_percent_of_the_mean_size": 44.3, "mean_absolute_difference_in_changes_between_members_as_percent_of_their_mean_size": 16.1}, "HISS against r²SCAN": {"on_each_member's_sign": {"agree": 7, "disagree": 0}, "on_each_pair's_order": {"agree": 12, "disagree": 0, "too_close_to_tell": 9}, "mean_difference": 0.0514, "mean_absolute_difference_as_percent_of_the_mean_size": 32.1, "mean_absolute_difference_in_changes_between_members_as_percent_of_their_mean_size": 34.2}, "HSE06, relaxed against r²SCAN": {"on_each_member's_sign": {"agree": 7, "disagree": 0}, "on_each_pair's_order": {"agree": 16, "disagree": 0, "too_close_to_tell": 5}, "mean_difference": 0.109, "mean_absolute_difference_as_percent_of_the_mean_size": 58.0, "mean_absolute_difference_in_changes_between_members_as_percent_of_their_mean_size": 10.7}}}, {"quantity": "the barrier of the lowest hop found at charge 0 (from H₂ to one H on metal and a hydroxyl), in eV", "methods_and_checks": ["Plane-wave PAW DFT, in periodic amorphous cells of about 72 metal atoms that a learned potential quenched and r²SCAN relaxed. r²SCAN found the structures, and the hybrids are single points there. DD-PBE0 has 1/ε∞ of exact exchange, and HISS is a double range-separated hybrid. \"HSE06, relaxed\" is no single point, but has each structure converged again in HSE06. At each charge DFT relaxed starting structures about the site, and for a full shell that stayed there a learned potential proposed more. The lowest form at the site was taken, which needn't be the lowest in the cell. Where hops were searched, it then settled, step by step, into any lower minimum that it reaches with its electrons kept, either over less than 0.2 eV or, if that minimum is no hop away, by a way no higher than its lowest hop. Values are for the settled form unless they say otherwise. Only intact H₂ was searched, and a split pair may lie lower. Its turning is treated as a harmonic vibration, which is crude in a wide void. A hop moves an O or H by over 1.5 Å to another site, or changes what an H is bonded to. It keeps any trapped electrons at every minimum and saddle on its way, and in r²SCAN has a barrier back of at least 0.15 eV. Its barrier is r²SCAN's highest saddle over the start, with no zero-point energy or correction for images. Where it has several, those within 0.1 eV of that one were tested too, and some lower ones, as where its prefactor is large. Its rate adds the waiting time over any of them that lengthens the wait by a quarter or more in some method. An untested one may still be the slowest. A rate is along that one way, and counts no time in any minimum but the start. A hop's end may fall further. A single hop may be undone, so these aren't the activation energies of diffusion. A hop is a site's lowest of its sort in r²SCAN, even where the defect would sooner ionise. A site has no value where none of that sort was converged, and may have none where its search suggests a lower one, so those that have one needn't be typical. Nor has it one in a method in which the hop is shallow, with a filled level at its start or a counted saddle over the conduction edge or within 0.3 eV of it. Against the RPA at the same structures, 36 barriers of defects with H were on average 12% lower in r²SCAN, and 7 to 8% in HSE06 and DD-PBE0, while HISS's scattered by 12%. For 24 of bare vacancies, the root mean square difference was 5% in HSE06 and DD-PBE0, 10% in r²SCAN and 14% in HISS. Converged again in cells eight times as large, in r²SCAN at the lower cutoff, 61 barriers moved by 0.10 eV (root mean square; 12% of their mean), and most where the defect rearranges the film widely. Nine more had saddles whose filled level lay over r²SCAN's conduction edge or within 0.3 eV of it, and at least four of those ionised. Even with their electrons kept at the defect, the nine fell by 25% on average (17% in HSE06 at those structures), and two by over 75%. We found no measured barrier or rate that is known to be this defect's, so these values are unchecked. Models of films' anneals and transistors' drift that were built on like calculations have missed their tests against measurements."], "members": [{"member": "cell 1, site 98", "r²SCAN": 0.81, "HSE06": 0.77, "DD-PBE0": 0.79, "HISS": 0.86, "HSE06, relaxed": 0.78}, {"member": "cell 3, site 112", "r²SCAN": 0.53, "HSE06": 0.53, "DD-PBE0": 0.5, "HISS": 0.41, "HSE06, relaxed": 0.53}, {"member": "cell 4, site 173", "r²SCAN": 0.88, "HSE06": 0.94, "DD-PBE0": 1.01, "HISS": 1.1, "HSE06, relaxed": 0.94}, {"member": "cell 5, site 137", "r²SCAN": 1.02, "HSE06": 1.03, "DD-PBE0": 1.08, "HISS": 1.28, "HSE06, relaxed": 1.03}, {"member": "cell 6, site 99", "r²SCAN": 0.78, "HSE06": 0.81, "DD-PBE0": 0.83, "HISS": 0.94, "HSE06, relaxed": 0.81}, {"member": "cell 7, site 150", "r²SCAN": 1.23, "HSE06": 1.15, "DD-PBE0": 1.13, "HISS": 1.14, "HSE06, relaxed": 1.16}, {"member": "cell 8, site 109", "r²SCAN": 0.79, "HSE06": 0.83, "DD-PBE0": 0.88, "HISS": 1.0, "HSE06, relaxed": 0.83}], "agreement": {"margin": 0.05, "all methods": {"on_each_member's_sign": {"agree": 7, "disagree": 0}, "on_each_pair's_order": {"agree": 16, "disagree": 1, "too_close_to_tell": 4}}, "HSE06 against r²SCAN": {"on_each_member's_sign": {"agree": 7, "disagree": 0}, "on_each_pair's_order": {"agree": 18, "disagree": 0, "too_close_to_tell": 3}, "mean_difference": 0.00286, "mean_absolute_difference_as_percent_of_the_mean_size": 4.3, "mean_absolute_difference_in_changes_between_members_as_percent_of_their_mean_size": 22.8}, "DD-PBE0 against r²SCAN": {"on_each_member's_sign": {"agree": 7, "disagree": 0}, "on_each_pair's_order": {"agree": 17, "disagree": 0, "too_close_to_tell": 4}, "mean_difference": 0.0257, "mean_absolute_difference_as_percent_of_the_mean_size": 7.9, "mean_absolute_difference_in_changes_between_members_as_percent_of_their_mean_size": 37.8}, "HISS against r²SCAN": {"on_each_member's_sign": {"agree": 7, "disagree": 0}, "on_each_pair's_order": {"agree": 16, "disagree": 1, "too_close_to_tell": 4}, "mean_difference": 0.0986, "mean_absolute_difference_as_percent_of_the_mean_size": 18.4, "mean_absolute_difference_in_changes_between_members_as_percent_of_their_mean_size": 71.9}, "HSE06, relaxed against r²SCAN": {"on_each_member's_sign": {"agree": 7, "disagree": 0}, "on_each_pair's_order": {"agree": 18, "disagree": 0, "too_close_to_tell": 3}, "mean_difference": 0.00571, "mean_absolute_difference_as_percent_of_the_mean_size": 4.0, "mean_absolute_difference_in_changes_between_members_as_percent_of_their_mean_size": 21.0}}}, {"quantity": "the barrier of the lowest hop found at charge 0 (H₂ moves to another place), in eV", "methods_and_checks": ["Plane-wave PAW DFT, in periodic amorphous cells of about 72 metal atoms that a learned potential quenched and r²SCAN relaxed. r²SCAN found the structures, and the hybrids are single points there. DD-PBE0 has 1/ε∞ of exact exchange, and HISS is a double range-separated hybrid. \"HSE06, relaxed\" is no single point, but has each structure converged again in HSE06. At each charge DFT relaxed starting structures about the site, and for a full shell that stayed there a learned potential proposed more. The lowest form at the site was taken, which needn't be the lowest in the cell. Where hops were searched, it then settled, step by step, into any lower minimum that it reaches with its electrons kept, either over less than 0.2 eV or, if that minimum is no hop away, by a way no higher than its lowest hop. Values are for the settled form unless they say otherwise. Only intact H₂ was searched, and a split pair may lie lower. Its turning is treated as a harmonic vibration, which is crude in a wide void. A hop moves an O or H by over 1.5 Å to another site, or changes what an H is bonded to. It keeps any trapped electrons at every minimum and saddle on its way, and in r²SCAN has a barrier back of at least 0.15 eV. Its barrier is r²SCAN's highest saddle over the start, with no zero-point energy or correction for images. Where it has several, those within 0.1 eV of that one were tested too, and some lower ones, as where its prefactor is large. Its rate adds the waiting time over any of them that lengthens the wait by a quarter or more in some method. An untested one may still be the slowest. A rate is along that one way, and counts no time in any minimum but the start. A hop's end may fall further. A single hop may be undone, so these aren't the activation energies of diffusion. A hop is a site's lowest of its sort in r²SCAN, even where the defect would sooner ionise. A site has no value where none of that sort was converged, and may have none where its search suggests a lower one, so those that have one needn't be typical. Nor has it one in a method in which the hop is shallow, with a filled level at its start or a counted saddle over the conduction edge or within 0.3 eV of it. Against the RPA at the same structures, 36 barriers of defects with H were on average 12% lower in r²SCAN, and 7 to 8% in HSE06 and DD-PBE0, while HISS's scattered by 12%. For 24 of bare vacancies, the root mean square difference was 5% in HSE06 and DD-PBE0, 10% in r²SCAN and 14% in HISS. Converged again in cells eight times as large, in r²SCAN at the lower cutoff, 61 barriers moved by 0.10 eV (root mean square; 12% of their mean), and most where the defect rearranges the film widely. Nine more had saddles whose filled level lay over r²SCAN's conduction edge or within 0.3 eV of it, and at least four of those ionised. Even with their electrons kept at the defect, the nine fell by 25% on average (17% in HSE06 at those structures), and two by over 75%. We found no measured barrier or rate that is known to be this defect's, so these values are unchecked. Models of films' anneals and transistors' drift that were built on like calculations have missed their tests against measurements."], "members": [{"member": "cell 1, site 98", "r²SCAN": 1.53, "HSE06": 1.49, "DD-PBE0": 1.46, "HISS": 1.42, "HSE06, relaxed": 1.49}, {"member": "cell 3, site 112", "r²SCAN": 1.05, "HSE06": 1.03, "DD-PBE0": 1.03, "HISS": 1.01, "HSE06, relaxed": 1.03}, {"member": "cell 4, site 173", "r²SCAN": 1.12, "HSE06": 1.11, "DD-PBE0": 1.1, "HISS": 1.02, "HSE06, relaxed": 1.12}, {"member": "cell 5, site 137", "r²SCAN": 0.32, "HSE06": 0.28, "DD-PBE0": 0.26, "HISS": 0.27, "HSE06, relaxed": 0.27}, {"member": "cell 6, site 99", "r²SCAN": 0.2, "HSE06": 0.2, "DD-PBE0": 0.21, "HISS": 0.23, "HSE06, relaxed": 0.2}, {"member": "cell 7, site 150", "r²SCAN": 1.13, "HSE06": 1.11, "DD-PBE0": 1.13, "HISS": 1.17, "HSE06, relaxed": 1.12}, {"member": "cell 8, site 109", "r²SCAN": 1.03, "HSE06": 1.02, "DD-PBE0": 1.03, "HISS": 1.08, "HSE06, relaxed": 1.02}], "agreement": {"margin": 0.05, "all methods": {"on_each_member's_sign": {"agree": 7, "disagree": 0}, "on_each_pair's_order": {"agree": 16, "disagree": 1, "too_close_to_tell": 4}}, "HSE06 against r²SCAN": {"on_each_member's_sign": {"agree": 7, "disagree": 0}, "on_each_pair's_order": {"agree": 19, "disagree": 0, "too_close_to_tell": 2}, "mean_difference": -0.02, "mean_absolute_difference_as_percent_of_the_mean_size": 2.2, "mean_absolute_difference_in_changes_between_members_as_percent_of_their_mean_size": 3.3}, "DD-PBE0 against r²SCAN": {"on_each_member's_sign": {"agree": 7, "disagree": 0}, "on_each_pair's_order": {"agree": 18, "disagree": 0, "too_close_to_tell": 3}, "mean_difference": -0.0229, "mean_absolute_difference_as_percent_of_the_mean_size": 2.8, "mean_absolute_difference_in_changes_between_members_as_percent_of_their_mean_size": 6.7}, "HISS against r²SCAN": {"on_each_member's_sign": {"agree": 7, "disagree": 0}, "on_each_pair's_order": {"agree": 16, "disagree": 1, "too_close_to_tell": 4}, "mean_difference": -0.0257, "mean_absolute_difference_as_percent_of_the_mean_size": 6.6, "mean_absolute_difference_in_changes_between_members_as_percent_of_their_mean_size": 14.7}, "HSE06, relaxed against r²SCAN": {"on_each_member's_sign": {"agree": 7, "disagree": 0}, "on_each_pair's_order": {"agree": 19, "disagree": 0, "too_close_to_tell": 2}, "mean_difference": -0.0186, "mean_absolute_difference_as_percent_of_the_mean_size": 2.0, "mean_absolute_difference_in_changes_between_members_as_percent_of_their_mean_size": 4.2}}}]}